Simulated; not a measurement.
{"formula": "RbSbB2O6", "space_group": "Cc", "property": "Mössbauer parameters", "of": {"nucleus": "121Sb"}, "method": {"name": "r²SCAN", "program": "dft", "known_error": "In our tests its isomer shifts missed 16 measured ones by 0.5 mm/s on average, and its quadrupole couplings missed 83 measured ones of various elements, three of them Sb's, by 10% in the median."}, "notes": ["The parameters are for atoms at rest. Velocities are for the γ ray of 37.13 keV. The coupling is eQVzz, for the ground level's tabulated quadrupole moment Q of −543 mb (Stone, IAEA, INDC(NDS)-0833, 2021).", "The isomer shift is against InSb, from the density at the nucleus by a straight line that is fitted to the measured shifts of 16 sites. In our tests that line put InSb itself at +0.47 mm/s, and not at zero. How well it ranks similar crystals hasn't been tested.", "Spin–orbit coupling is left out, which can move the gradients at and beside Sb. In our tests it moved some heavy elements' by next to nothing, and Bi's in Bi₂Se₃ by over half.", "Where the asymmetry is near 1, the signs and Vzz's axis say little.", "The remaining notes are on the crystal's structure and ground state.", "The gap in r²SCAN is typically 20 to 30% too narrow, by our tests."], "caution": "The crystal's structure or ground state is in some doubt; see the notes after the results.", "structure": {"cell": {"a": 11.761, "b": 7.181, "c": 7.447, "beta": 125.39}, "sites": [["Rb", "4a", 0, 0.0218, 0], ["Sb", "4a", 0.0923, 0.4862, 0.8337], ["B", "4a", 0.2928, 0.1333, 0.0046], ["B", "4a", 0.3253, 0.2067, 0.5923], ["O", "4a", 0.0939, 0.4187, 0.089], ["O", "4a", 0.1935, 0.2568, 0.8624], ["O", "4a", 0.2463, 0.0513, 0.4768], ["O", "4a", 0.2699, 0.3804, 0.5375], ["O", "4a", 0.4272, 0.1828, 0.154], ["O", "4a", 0.4633, 0.1971, 0.764]], "relaxed_in": "r²SCAN", "starting_structure": "a measured one from the Crystallography Open Database"}, "values": {"sites": {"Sb": {"isomer_shift_mm_per_s": 9.11, "quadrupole_coupling_mm_per_s": 3.04, "Vzz_1e21_V_per_m2": -6.92, "asymmetry": 0.85, "Vzz_axis": "towards a neighbouring O"}}}, "ground_state": {"method": "r²SCAN", "program": "dft", "energy_above_hull_meV_per_atom": 0, "magnetic_order": "none"}, "notes_on_the_results": {"notes": ["By Löwdin's projections, Sb's valence shell holds 0.94 s and 1.70 p electrons, of which the p orbital along the axis of Vzz holds 0.57 electrons, and the two across it 0.57 each on average. These counts move charge from anions to cations, so they compare only between sites with like neighbours, and to about 0.03 electron. In our tests an imbalance of under 0.2 electron followed the gradient poorly. In a few test crystals an s electron was worth about −19 mm/s of shift, and a p electron +1.", "The remaining notes are on the crystal's structure and ground state.", "Learned potentials relaxed some other structures of this formula and put them higher, and DFT didn't calculate them, so one may still be lower."]}, "run_times": {"this_property": ["r²SCAN single point with electric field gradients (20 atoms, 144 k-points): 8 s on 16 vCPUs (AMD EPYC).", "r²SCAN single point (20 atoms, 144 k-points): 13 s on 16 vCPUs (AMD EPYC).", "Together these used 5.6 vCPU-minutes."]}}